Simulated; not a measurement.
{"formula": "Sc5RuAu4", "space_group": "P4/mmm", "property": "electric field gradients and quadrupole couplings", "method": {"name": "r²SCAN", "program": "dft", "known_error": "These runs use's own PAW data, which differ from the ground state's."}, "notes": ["The gradients are for atoms at rest. Vzz is the tensor's principal value of largest size. A coupling is the size of eQVzz/h, for the isotope's tabulated quadrupole moment Q (Stone, IAEA, INDC(NDS)-0833, 2021). A site's number counts its element's sites in the structure's order.", "Spin–orbit coupling is left out, which can move the gradients at and beside Au. In our tests it moved some heavy elements' by next to nothing, and Bi's in Bi₂Se₃ by over half."], "caution": "Some of these results are doubtful; see the notes after them.", "values": {"sites": {"Sc1": {"Vzz_1e21_V_per_m2": 0.22, "asymmetry": 0.0, "isotope": "45Sc", "quadrupole_coupling_size_MHz": 1.17, "highest_NQR_line_MHz": 0.251}, "Sc2": {"Vzz_1e21_V_per_m2": -0.18, "asymmetry": 0.0, "isotope": "45Sc", "quadrupole_coupling_size_MHz": 0.95, "highest_NQR_line_MHz": 0.204}, "Sc3": {"Vzz_1e21_V_per_m2": 0.31, "asymmetry": 0.0, "isotope": "45Sc", "quadrupole_coupling_size_MHz": 1.67, "highest_NQR_line_MHz": 0.358}, "Ru": {"Vzz_1e21_V_per_m2": 5.38, "asymmetry": 0.0, "isotope": "101Ru", "quadrupole_coupling_size_MHz": 59.8, "highest_NQR_line_MHz": 18.0}, "Au1": {"Vzz_1e21_V_per_m2": -1.4, "asymmetry": 0.0, "Vzz_axis": "along c", "isotope": "197Au", "quadrupole_coupling_size_MHz": 18.6, "highest_NQR_line_MHz": 9.28}, "Au2": {"Vzz_1e21_V_per_m2": -7.54, "asymmetry": 0.0, "Vzz_axis": "along c", "isotope": "197Au", "quadrupole_coupling_size_MHz": 99.8, "highest_NQR_line_MHz": 49.9}}}, "structure": {"cell": {"a": 3.318, "c": 17}, "sites": [["Sc", "1a", 0, 0, 0], ["Sc", "2g", 0, 0, 0.2051], ["Sc", "2g", 0, 0, 0.4108], ["Ru", "1d", 0.5, 0.5, 0.5], ["Au", "2h", 0.5, 0.5, 0.1012], ["Au", "2h", 0.5, 0.5, 0.3066]], "relaxed_in": "r²SCAN", "starting_structure": "a calculated one from the Alexandria database"}, "ground_state": {"method": "r²SCAN", "program": "dft", "energy_above_hull_meV_per_atom": 9, "magnetic_order": "none"}, "notes_on_the_results": {"notes": ["At Au1, a coarser mesh of k-points changes the gradient by 13%.", "By Löwdin's projections in the DFT code, Au1's d orbitals hold 9.60 electrons, and dxy + dx²−y² − (dxz + dyz)/2 − dz² is 0.00, with z along the axis of Vzz; Au2's d orbitals hold 9.60 electrons, and dxy + dx²−y² − (dxz + dyz)/2 − dz² is +0.01, with z along the axis of Vzz. These counts move charge from anions to cations, so they compare only between sites with like neighbours, and to about 0.03 electron. A positive imbalance makes Vzz more positive, but uneven p orbitals, which aren't counted, often outweigh it.", "The gradient at Au1 and Au2 is less sure than the known error says. Those of linear gold(I) were 11 to 38% too small, and those of square-planar gold(III) up to 1.9 mm/s off, most of all where the measured one is near zero.", "At Sc1, Sc2, Sc3 and Ru, a coarser mesh of k-points may change the gradient by up to a quarter, or by 0.04 × 10²¹ V/m² where it is small."]}, "run_times": {"this_property": ["r²SCAN single point with electric field gradients (10 atoms, 2,166 k-points): 91 s on 4 vCPUs (Intel Xeon).", "r²SCAN single point with electric field gradients on a coarser k-mesh as a check (10 atoms, 1,024 k-points): 41 s on 4 vCPUs (Intel Xeon).", "r²SCAN single point (10 atoms, 484 k-points): 23 s on 4 vCPUs (AMD EPYC).", "Together these used 10 vCPU-minutes."]}}